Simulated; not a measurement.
{"formula": "La5InAl5", "space_group": "P-6m2", "property": "optical response and colour of a metal", "method": {"name": "r²SCAN", "program": "dft", "known_error": "In our tests on 21 metals, its reflectance near 633 nm missed the measured one by 4 percentage points in the median, but by 19 to 28 in copper, TiN and AuAl₂, and in an earlier test by 38 in VN."}, "notes": ["The spectrum is that of independent particles, without local fields or spin–orbit coupling. The free electrons' damping isn't calculated, but taken as 0.1 eV. The transitions between bands are smeared by 0.1 eV, and their lifetimes, which would smooth peaks and dips, are left out.", "A reflectance is a flat surface's at normal incidence, and the colour is that of its mirror reflection in daylight. They and ε are means over polarisations. The film is free-standing and has that mean ε, and the sunlight is AM1.5G. The sphere is far smaller than the wavelength, and a value for a range is a mean over photon energy.", "r²SCAN misplaces the f levels of La, so the transitions from or to them are unreliable.", "The lowest plasmon is taken as the first energy at which ε₁ rises through zero with an ε₂ under 2, or under 5 if that zero is sharp. The strongest peak of energy loss can lie far higher. Over 8 eV ε₁ often grazes zero, so the plasmon can be many eV wide, and another zero could have counted. Its energy hasn't been tested against measurement."], "structure": {"cell": {"a": 5.662, "c": 10.54}, "sites": [["La", "1a", 0, 0, 0], ["La", "2h", "1/3", "2/3", 0.3217], ["La", "2i", "2/3", "1/3", 0.2054], ["In", "1c", "1/3", "2/3", 0], ["Al", "2g", 0, 0, 0.2956], ["Al", "3k", 0.8277, 0.1723, 0.5]], "relaxed_in": "r²SCAN", "starting_structure": "a guess, made by putting other elements into another crystal's structure, and relaxing or resizing it with learned potentials"}, "values": {"unscreened_plasma_energy_of_free_electrons_eV": 2.11, "least_unscreened_plasma_energy_over_polarisations_eV": 2.03, "polarisation_of_plasmon_and_onset": "none, as they are those of the mean ε", "lowest_plasmon_eV": 12.06, "interband_onset_eV": null, "reflectance_percent": {"450 nm": 58, "550 nm": 58, "633 nm": 59, "650 nm": 59}, "permittivity_at_633_nm": {"ε1": -2.4, "ε2": 25}, "interband_ε2": {"0.5 eV": 65, "0.75 eV": 44, "1 eV": 40, "1.25 eV": 37, "1.5 eV": 30, "2 eV": 24, "3 eV": 13, "5 eV": 6.8}, "plasmonic_quality_−ε1/ε2_at_633_nm": 0.1, "colour_CIELAB": {"L*": 81, "a*": 0, "b*": 0, "C*": 0}, "sunlight_absorbed_by_an_opaque_piece_percent": 40, "daylight_through_a_10_nm_film_percent": 19, "width_of_hyperbolic_range_eV": 0.0, "absorption_of_a_small_sphere_in_water_um2_per_um3": {"400 to 700 nm": 14, "700 to 1350 nm": 4.3}, "mean_interband_ε2_from_800_to_2500_nm": 41}, "ground_state": {"method": "r²SCAN", "program": "dft", "energy_above_hull_meV_per_atom": 0, "magnetic_order": "none"}, "notes_on_the_results": {"notes": ["The free electrons' plasma energy is 2.11 eV (2.2 across c and 2.0 along c). The mean ε₁ first rises through zero at 0.18 eV, but with an ε₂ of 146 that is too damped to count as a plasmon. The lowest zero that is sharp, or has little loss, is the plasmon at 12.06 eV.", "The mean ε₂ of the transitions between bands is already over 1 at 0.3 eV, the lowest energy that is looked at, so no onset is given. A clear window, in which it stays under 1 just above the plasmon, is looked for only where the plasmon lies under 5 eV.", "The absorption of a small sphere of it in water has no strong, clear peak between 0.5 and 5 eV, but rises to 78 μm² per μm³ by 5 eV. The sphere's plasmon needs ε₁ near −3.5 and a small ε₂.", "From 0.37 eV to 0.91 eV, ε₁ is negative for one polarisation and positive for another, and that is the widest of several such stretches. But to count as hyperbolic it has to be larger in size than ε₂ in both, and no such range is 0.05 eV wide. Within that stretch it comes nearest at 0.48 eV, where ε is 12 + 67i across c and −14 + 82i along c."]}, "run_times": {"this_property": ["r²SCAN single point with independent-particle optics (11 atoms, 256 k-points, 141 empty bands): 37 min on 4 vCPUs (AMD EPYC)."]}}